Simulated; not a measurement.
{"formula": "Cr2O3", "space_group": "R-3c", "property": "the optical frequencies, with the atoms that move in each", "method": {"name": "lattice dynamics at Γ, starting from the crystal as relaxed in HSE06", "program": "our DFT code", "run_in": "HSE06", "as_run": ["Our DFT code calculated the vibrations at Γ by perturbation theory in HSE06, for the relaxed crystal, in its magnetic order. The force constants come from a coarser k-mesh than usual, on which soft polar vibrations come out too soft."], "in_general": "The harmonic frequencies at the zone centre of the primitive cell are calculated in the ground state's own method and magnetic order, for a metal or an insulator. They leave out the longitudinal shift, anharmonicity and the rest of the zone, so they can't show that a crystal is stable. Against 15 or more crystals' measurements, r²SCAN's and HSE06's highest frequency was typically 2 or 3% off, more if soft. Our DFT code gives the force constants, or VASP the forces on displaced atoms, from which our own scripts take them. The scripts impose the crystal's symmetry and the acoustic sum rule, and find the modes."}, "notes": ["Our DFT code calculated the vibrations at Γ by perturbation theory in HSE06, for the relaxed crystal, in its magnetic order. The force constants come from a coarser k-mesh than usual, on which soft polar vibrations come out too soft."], "values": {"lowest_optical_vibration_at_Γ_in_cm⁻¹": 264, "highest_vibration_at_Γ_without_the_longitudinal_shift_in_cm⁻¹": 700}, "structure": {"cell": {"a": 4.949, "c": 13.589}, "sites": [["Cr", "12c", 0, 0, 0.1527], ["O", "18e", 0.3054, 0, 0.25]], "relaxed_in": "HSE06", "starting_structure": "a measured one from the Crystallography Open Database"}, "notes_on_the_results": {"notes": ["Optical vibrations at Γ in cm⁻¹, each with the element that has the largest share of its kinetic energy: 264 (97% Cr), 306 (×2, 89% Cr), 307 (×2, 97% Cr), 307 (94% Cr), 360 (×2, 67% O), 401 (×2, 73% Cr), 418 (86% O), 438 (100% Cr), 453 (×2, 95% O), 464 (97% O), 527 (×2, 100% O), 528 (83% O), 536 (×2, 77% O), 544 (94% O), 605 (×2, 96% O), 616 (×2, 93% O), 646 (100% O), 700 (100% O). In a polar crystal these are the transverse frequencies.", "Each element's frequency in cm⁻¹, if one of its atoms moved in every primitive cell, all in step, with the other atoms held, as a root mean square over sites and directions: Cr 336 and O 520. The root mean square of all the frequencies at Γ, with the three acoustic ones as zero, is 455 cm⁻¹."]}, "run_times": {"this_calculation": ["Our DFT code, HSE06 DFPT Γ-point phonons with their ground state (10 atoms, 50 k-points, spin-polarised): 7.1 min on 16 vCPUs (Intel Xeon)."]}}